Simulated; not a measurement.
{"formula": "RbWAsO6", "space_group": "P312", "property": "effective masses", "method": {"name": "r²SCAN without spin–orbit coupling or phonons, as the bare bands' conductivity masses, averaged over each edge's carriers at 300 K", "program": "The DFT code and BoltzTraP2 26.3.1", "known_error": "We have no test on bands as narrow as its holes', whose masses depend strongly on the functional, and whose real carriers often hop as small polarons, while in our tests the electrons' masses of 12 semiconductors were 8% off HSE06's."}, "notes": ["A carrier's mass is the harmonic mean over directions.", "The distance to the next band is the least at one k-point, among the states within 0.1 eV of the edge.", "Spin–orbit coupling on its heavy atoms can change the masses markedly.", "Coordinates of k are in the reciprocal axes of the conventional cell.", "The remaining notes are on the crystal's structure and ground state.", "The gap in r²SCAN is typically 20 to 30% too narrow, by our tests."], "caution": "Some of these results are doubtful; see the notes after them.", "structure": {"cell": {"a": 5.064, "c": 6.316}, "sites": [["Rb", "1a", 0, 0, 0], ["W", "1d", "1/3", "2/3", 0.5], ["As", "1f", "2/3", "1/3", 0.5], ["O", "6l", 0.3986, 0.0117, 0.3329]], "relaxed_in": "r²SCAN", "starting_structure": "a calculated one from the Alexandria database"}, "values": {"electron_mass_mₑ": 0.82, "electron_masses_by_direction_mₑ": {"in the ab plane": 0.55, "along c": 23}, "electron_density_of_states_mass_mₑ": 1.5, "effective_density_of_conduction_states_at_300_K_per_cm3": 4.6e+19, "conduction_bottom_at": "Γ", "distance_to_the_next_conduction_band_eV": 1.91, "hole_mass_mₑ": 9.0, "hole_masses_by_direction_mₑ": {"in the ab plane": 11, "along c": 7.0}, "hole_density_of_states_mass_mₑ": 23, "effective_density_of_valence_states_at_300_K_per_cm3": 2.7e+21, "valence_top_at": "Γ", "distance_to_the_next_valence_band_eV": 0.09}, "ground_state": {"method": "r²SCAN", "program": "dft", "energy_above_hull_meV_per_atom": 85, "magnetic_order": "none"}, "notes_on_the_results": {"notes": ["With spin–orbit coupling the valence top is at a point near k = (0.17, −0.01, 0.01), so the holes' masses may differ from these."]}, "run_times": {"this_property": ["r²SCAN single point with band energies, 3 runs (9 atoms, 81 k-points): from 4 s (bands at 1 k-point) to 14 s (bands at 55 k-points) on 4 vCPUs, summing to 26 s.", "r²SCAN single point with band energies, 3 runs (9 atoms, 81 k-points): from 5 s (bands at 196 k-points) to 17 s (bands at 320 k-points) on 16 vCPUs (AMD EPYC), summing to 36 s.", "BoltzTraP2, band interpolation and Boltzmann transport (9 atoms, 5 bands, 319 irreducible k-points): 8 s on 4 vCPUs (AMD EPYC).", "Together these used 12 vCPU-minutes."]}}